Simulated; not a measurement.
{"formula": "C26H14F4I2N6", "space_group": "P-1", "property": "orbital make-up of the electronic states", "method": {"name": "r²SCAN+rVV10, with Löwdin's projections of the states", "program": "our DFT code", "known_error": "In our tests on 61 crystals, our DFT code and VASP agreed within 0.05 eV on a centre and 1 point on a share nine times in ten, but another choice of orbitals often changes a share by 10 to 60% of itself, and typically moves a centre by 0.1 eV, or by 0.3 for an early metal's d and 0.7 for a metal's p."}, "notes": ["Our DFT code projects the states on free atoms' orbitals, made orthogonal by Löwdin's method, and our own script averages over energy, so counts and shares are approximate.", "A shell's centre is the mean energy of the middle 80% of its filled states, over all its element's atoms, and its marks are the means around their 10% and 90% points. Its count includes its share of the bonds, so a formally empty shell has one too.", "Energies are from the valence-band top, and states are counted down to −12 eV. A shell may have gaps between its marks, so its centre is a mean and needn't be a level. Weight in a distant band can pull a mark far out, and the centre too.", "The shares of the highest filled and the lowest empty state are means over any states that are degenerate with them. Those within 0.3 eV can differ, since a flatter band nearby can outweigh that state.", "The rest of the states lies in shells that aren't named, such as most elements' outer s, or in no orbital, as between the atoms.", "These states are calculated without spin–orbit coupling, which would split I 5p.", "The remaining notes are on the crystal's structure and ground state.", "In a crystal of molecules, the gap in r²SCAN+rVV10 was typically 35 to 45% narrower than by G₀W₀ in our tests."], "caution": "Some of these results are doubtful; see the notes after them.", "values": {"filled_shells": {"C 2p": {"electrons_per_atom": 2.7, "centre_eV": -5.16, "lower_mark_eV": -10.0, "upper_mark_eV": -1.0}, "H 1s": {"electrons_per_atom": 0.7, "centre_eV": -6.04, "lower_mark_eV": -10.2, "upper_mark_eV": -3.4}, "N 2p": {"electrons_per_atom": 3.2, "centre_eV": -4.86, "lower_mark_eV": -10.7, "upper_mark_eV": -1.2}, "I 5p": {"electrons_per_atom": 4.8, "centre_eV": -1.82, "lower_mark_eV": -4.8, "upper_mark_eV": -0.7}, "F 2p": {"electrons_per_atom": 5.2, "centre_eV": -6.5, "lower_mark_eV": -9.7, "upper_mark_eV": -3.7}}, "shares_within_0.3_eV_of_the_valence_band_top_percent": {"C 2p": 78, "N 2p": 18, "I 5p": 2, "F 2p": 1, "the rest": 1}, "shares_within_0.3_eV_of_the_conduction_band_bottom_percent": {"C 2p": 78, "N 2p": 17, "the rest": 4}, "shares_of_the_highest_filled_state_percent": {"C 2p": 85, "N 2p": 12, "I 5p": 2, "F 2p": 1, "the rest": 1}, "shares_of_the_lowest_empty_state_percent": {"C 2p": 80, "N 2p": 15, "the rest": 4}}, "structure": {"cell": {"a": 6.591, "b": 9.561, "c": 10.487, "alpha": 64.39, "beta": 81, "gamma": 87.27}, "sites": [["C", "2i", 0.0349, 0.215, 0.4981], ["C", "2i", 0.0507, 0.5326, 0.1654], ["C", "2i", 0.0621, 0.1011, 0.0481], ["C", "2i", 0.0981, 0.3511, 0.6383], ["C", "2i", 0.1121, 0.6722, 0.3015], ["C", "2i", 0.1391, 0.9556, 0.9075], ["C", "2i", 0.157, 0.4876, 0.7741], ["C", "2i", 0.1758, 0.8055, 0.4434], ["C", "2i", 0.1643, 0.1778, 0.4002], ["C", "2i", 0.1831, 0.6114, 0.2025], ["C", "2i", 0.1983, 0.0581, 0.9572], ["C", "2i", 0.2324, 0.431, 0.6754], ["C", "2i", 0.2459, 0.7516, 0.3447], ["H", "2i", 0.1079, 0.4849, 0.0901], ["H", "2i", 0.1287, 0.1194, 0.3385], ["H", "2i", 0.2601, 0.5514, 0.802], ["H", "2i", 0.2776, 0.8609, 0.4801], ["H", "2i", 0.3443, 0.6275, 0.1564], ["H", "2i", 0.391, 0.4516, 0.6247], ["H", "2i", 0.4065, 0.7658, 0.299], ["N", "2i", 0.1631, 0.2912, 0.5398], ["N", "2i", 0.3549, 0.2303, 0.389], ["N", "2i", 0.3577, 0.3002, 0.4725], ["I", "2i", 0.3454, 0.8799, 0.7782], ["F", "2i", 0.1294, 0.2007, 0.0916], ["F", "2i", 0.3889, 0.1191, 0.9178]], "relaxed_in": "r²SCAN+rVV10", "starting_structure": "a measured one from the Crystallography Open Database"}, "ground_state": {"method": "r²SCAN+rVV10", "program": "our DFT code", "energy_above_hull_meV_per_atom": 367, "magnetic_order": "none"}, "notes_on_the_results": {"notes": ["What a shell has below the lowest energy that is counted, as in the 2s bands of N, O and F, is left out, so its count can be short. That limit may run through a band here, so the marks and centres of C 2p, H 1s and N 2p may depend on it."]}, "run_times": {"this_property": ["Our DFT code, r²SCAN+rVV10 single point with density of states (52 atoms, 36 k-points, 378-point k-mesh for the density of states): 2.9 min on 16 vCPUs (Intel Xeon)."]}}